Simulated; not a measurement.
{"formula": "Ca5ZnGa4", "space_group": "P4/mmm", "property": "Bader charges", "method": {"name": "r²SCAN, with Bader's analysis of the density", "program": "our DFT code", "known_error": "In our tests on over 100 crystals, our DFT code's and VASP's mean charges of an element differed by 0.01 e in the median, and by about 0.3 e at most, in perchlorates, where our DFT code's match a calculation with all the electrons."}, "notes": ["Sites are numbered by element in the order of the structure's list, and are given only where an element's atoms differ by 0.05 e or more.", "A Bader charge is not an oxidation state: in a salt it's usually smaller, and in an alloy it also counts how the atoms share the space.", "Our own script averages the atoms' charges, and gives any maximum of the density on a bond between two like atoms of a non-metal or metalloid to those atoms.", "Electrons between the atoms, as in an electride, count as an atom's unless the density has a maximum there."], "values": {"mean_charges_e": {"Ca": 1.3, "Zn": -1.22, "Ga": -1.32}, "charges_of_unlike_sites_e": {"Ga1": -1.3, "Ga2": -1.35}, "mean_basin_volumes_Å3": {"Ca": 14.9, "Zn": 32.8, "Ga": 33.9}}, "structure": {"cell": {"a": 3.649, "c": 18.264}, "sites": [["Ca", "1a", 0, 0, 0], ["Ca", "2g", 0, 0, 0.1993], ["Ca", "2g", 0, 0, 0.3991], ["Zn", "1d", 0.5, 0.5, 0.5], ["Ga", "2h", 0.5, 0.5, 0.1], ["Ga", "2h", 0.5, 0.5, 0.299]], "relaxed_in": "r²SCAN", "starting_structure": "a calculated one from the Alexandria database"}, "ground_state": {"method": "r²SCAN", "program": "our DFT code", "energy_above_hull_meV_per_atom": 60, "magnetic_order": "none"}, "run_times": {"this_property": ["Our DFT code, r²SCAN single point with Bader charges (10 atoms, 392 k-points): 20 s on 4 vCPUs (AMD EPYC)."]}}